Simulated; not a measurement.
{"formula": "CsKTl2Br4", "space_group": "P2/m", "property": "effective masses", "method": {"name": "r²SCAN+rVV10 without spin–orbit coupling or phonons, as the bare bands' conductivity masses, averaged over each edge's carriers at 300 K", "program": "The DFT code and BoltzTraP2 26.3.1", "known_error": "Without spin–orbit coupling, masses in compounds of Tl, Pb, Bi, Po or At can be far off, and in our tests on two lead chalcogenides were about four times the measured ones or more."}, "notes": ["A carrier's mass is the harmonic mean over directions.", "The distance to the next band is the least at one k-point, among the states within 0.1 eV of the edge.", "Spin–orbit coupling on its heavy atoms can change the masses markedly.", "Coordinates of k are in the reciprocal axes of the conventional cell.", "The remaining notes are on the crystal's structure and ground state.", "Without spin–orbit coupling, the gap in r²SCAN+rVV10 of a halide of Tl or Pb is typically about 10% too narrow.", "With spin–orbit coupling a gap in r²SCAN+rVV10 is usually too narrow, so it needn't be nearer the real one than the gap without."], "structure": {"cell": {"a": 8.257, "b": 4.767, "c": 8.319, "beta": 109.34}, "sites": [["Cs", "1a", 0, 0, 0], ["K", "1f", 0, 0.5, 0.5], ["Tl", "1e", 0.5, 0.5, 0], ["Tl", "1g", 0.5, 0, 0.5], ["Br", "2m", 0.2541, 0, 0.7395], ["Br", "2n", 0.2636, 0.5, 0.2673]], "relaxed_in": "r²SCAN+rVV10", "starting_structure": "a calculated one from the Alexandria database"}, "values": {"electron_mass_mₑ": 0.48, "electron_masses_by_direction_mₑ": {"at 4° from c": 0.4, "along b": 0.42, "at 4° from the normal to the bc plane": 0.72}, "electron_density_of_states_mass_mₑ": 0.48, "effective_density_of_conduction_states_at_300_K_per_cm3": 8.3e+18, "conduction_bottom_at": "zone-boundary point k = (0.5, 0, 0)", "distance_to_the_next_conduction_band_eV": 0.67, "hole_mass_mₑ": 1.7, "hole_masses_by_direction_mₑ": {"at 15° from the normal to the bc plane": 1.5, "along b": 1.8, "at 15° from c": 1.9}, "hole_density_of_states_mass_mₑ": 2.1, "effective_density_of_valence_states_at_300_K_per_cm3": 7.4e+19, "valence_top_at": "zone-boundary point k = (0, 0.5, 0.5)", "distance_to_the_next_valence_band_eV": 0.52}, "ground_state": {"method": "r²SCAN+rVV10", "program": "dft", "energy_above_hull_meV_per_atom": 46, "magnetic_order": "none"}, "run_times": {"this_property": ["r²SCAN+rVV10 single point with band energies (8 atoms, 32 k-points, bands at 52 k-points): 17 s on 4 vCPUs (Intel Xeon).", "r²SCAN+rVV10 single point with band energies, 5 runs (8 atoms, 32 k-points): from 8 s (bands at 265 k-points) to 18 s (bands at 320 k-points) on 16 vCPUs (Intel Xeon), summing to 67 s.", "BoltzTraP2, band interpolation and Boltzmann transport (8 atoms, 2 bands, 652 irreducible k-points): 33 s on 4 vCPUs (Intel Xeon).", "Together these used 21 vCPU-minutes."]}}